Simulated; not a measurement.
{"formula": "Y17Mg11Pt8", "space_group": "Pmmm", "property": "relaxed structure and formation energy", "method": {"name": "r²SCAN", "program": "our DFT code", "known_error": "On alloys and other crystals with few anions or none in our tests, it missed measured formation enthalpies by 0.05 eV per atom and volumes by 1.5% on average. Its competing phases and elements may have used any of our builds. Put on one zero, their energies agreed within 0.13 meV per atom in nine of ten, but about one magnetic run in fifty ended in another state."}, "notes": ["A learned potential took the relaxation's first steps, and DFT finished it. No distortion of lower symmetry was looked for, except any that an order of spins or orbitals brings, so the crystal may be unstable against one.", "The values with spin–orbit coupling rest on a further run, with no atom moved. All the others leave it out. In our tests on six compounds, our DFT code and VASP differed by 0.01 eV per atom on average in the coupling's effect on the formation energy.", "The hull is built from a list of measured and predicted phases of these elements, in the same method. Most of those were relaxed by a learned potential and then loosely by DFT, which in a few left the potential's cell as it was.", "In our tests the cohesive energies of 22 transition metals missed by 0.4 eV per atom on average, and a compound carries its elements' errors in proportion.", "The states at the Fermi level are averaged over about 0.1 eV.", "A label such as Y1 counts that element's sites, in the structure's order.", "The formation energy is relative to hcp Y (ferromagnetic in r²SCAN, unlike the real metal; the moments lower that metal by about 40 meV per Y atom), hcp Mg and fcc Pt.", "Our list of phases has no other structure of this formula, so none was compared."], "structure": {"cell": {"a": 3.735, "b": 11.026, "c": 22.02}, "sites": [["Y", "1a", 0, 0, 0], ["Y", "2o", 0.5, 0.2803, 0], ["Y", "2p", 0.5, 0.2601, 0.5], ["Y", "2s", 0.5, 0, 0.14], ["Y", "2s", 0.5, 0, 0.3705], ["Y", "4v", 0.5, 0.3237, 0.1647], ["Y", "4v", 0.5, 0.3324, 0.3361], ["Mg", "1c", 0, 0, 0.5], ["Mg", "2r", 0, 0.5, 0.0735], ["Mg", "2r", 0, 0.5, 0.2482], ["Mg", "2r", 0, 0.5, 0.4303], ["Mg", "4u", 0, 0.1421, 0.2555], ["Pt", "4u", 0, 0.1922, 0.0955], ["Pt", "4u", 0, 0.195, 0.402]], "relaxed_in": "r²SCAN", "before_relaxation": {"source": "a guess, made by putting other elements into another crystal's structure, and relaxing or resizing it with learned potentials", "space_group": "Pmmm", "cell": {"a": 3.724, "b": 11.049, "c": 22.078}, "sites": [["Y", "1a", 0, 0, 0], ["Y", "2o", 0.5, 0.2835, 0], ["Y", "2p", 0.5, 0.2641, 0.5], ["Y", "2s", 0.5, 0, 0.1421], ["Y", "2s", 0.5, 0, 0.369], ["Y", "4v", 0.5, 0.3233, 0.1638], ["Y", "4v", 0.5, 0.3304, 0.3365], ["Mg", "1c", 0, 0, 0.5], ["Mg", "2r", 0, 0.5, 0.074], ["Mg", "2r", 0, 0.5, 0.2477], ["Mg", "2r", 0, 0.5, 0.4297], ["Mg", "4u", 0, 0.1433, 0.2547], ["Pt", "4u", 0, 0.1886, 0.0939], ["Pt", "4u", 0, 0.1926, 0.4034]]}}, "values": {"formation_energy_eV_per_atom": -0.708, "energy_above_hull_meV_per_atom": 6, "cohesive_energy_eV_per_atom": 4.44, "band_gap_eV": 0.0, "states_at_fermi_level_per_eV_per_atom": 0.73, "unenhanced_sommerfeld_coefficient_mJ_per_K2_per_mol_of_atoms": 1.71, "density_g_per_cm3": 6.12, "volume_Å3_per_atom": 25.19, "magnetic_order": "none", "formation_energy_with_spin_orbit_eV_per_atom": -0.697, "band_gap_with_spin_orbit_eV": 0.0, "states_at_fermi_level_with_spin_orbit_per_eV_per_atom": 0.7, "dimensions_of_bonding": 3, "is_polar": false, "nearest_neighbours_Å": {"Y–Pt": 2.81, "Mg–Pt": 3.05, "Mg–Mg": 3.07, "Y–Mg": 3.26}, "neighbours": {"Y1": "4 Pt at 2.99 Å and 10 Y (4 at 3.60, 4 at 3.61 and 2 at 3.73 Å)", "Y2": "4 Pt at 2.97 Å, 4 Mg at 3.46 Å and 6 Y (2 at 3.61, 2 at 3.66 and 2 at 3.73 Å)", "Y3": "4 Pt at 2.94 Å, 6 Mg (2 at 3.42 and 4 at 3.58 Å) and 4 Y (2 at 3.70 and 2 at 3.73 Å)", "Y4": "4 Pt at 2.99 Å, 4 Mg at 3.52 Å and 4 Y (2 at 3.60 and 2 at 3.61 Å)", "Y5": "4 Pt at 2.93 Å and 6 Mg (2 at 3.41 and 4 at 3.51 Å)", "Y6 and Y7": "2 Pt at 2.81 Å (83° apart), 6 Mg at 3.26 to 3.39 Å and 6 Y at 3.61 to 3.89 Å", "Mg1": "4 Pt at 3.05 Å and 8 Y (4 at 3.41 and 4 at 3.42 Å)", "Mg2, Mg4 and Mg5": "1 Mg at 3.07 to 3.23 Å, 8 Y at 3.32 to 3.58 Å and 2 Pt at 3.28 to 3.57 Å", "Mg3": "8 Y at 3.26 Å", "Pt1": "7 Y (2 at 2.81, 2 at 2.97 and 3 at 2.99 Å) and 2 Mg at 3.43 and 3.57 Å", "Pt2": "6 Y (2 at 2.81, 2 at 2.93 and 2 at 2.94 Å) and 3 Mg (1 at 3.05, 1 at 3.28 and 1 at 3.42 Å)"}, "shortest_distances_of_other_pairs_Å": {"Pt–Pt": 3.73}, "lowest_mixture_of_other_formulas": [{"formula": "Y5Mg4Pt2", "space_group": "Pbam", "share_of_atoms": 0.733, "formation_energy_eV_per_atom": -0.608, "structure_is_by_analogy": true}, {"formula": "Y2Pt", "space_group": "Pnma", "share_of_atoms": 0.15, "formation_energy_eV_per_atom": -0.998, "structure_is_from": "the Materials Project"}, {"formula": "YMgPt", "space_group": "Pnma", "share_of_atoms": 0.117, "formation_energy_eV_per_atom": -1.016, "structure_is_from": "our own calculations"}], "energy_above_that_mixture_meV_per_atom": 6}, "notes_on_the_results": {"notes": ["The relaxed crystal is itself among the listed phases, one built by analogy with a form of Tb₁₇Mg₁₁Ni₈.", "No lower state came from starting with parallel or opposed spins."]}, "run_times": {"relaxation_and_ground_state": ["The learned potential PET-MAD, first guess at the structure, which DFT may not use (36 atoms): 13 s on 4 vCPUs (Intel Xeon).", "Our DFT code, r²SCAN single point, 16 runs: from 19 s (36 atoms, 42 k-points, light settings) to 3.0 min (72 atoms, 24 k-points, spin-polarised, light settings) on 16 vCPUs (Intel Xeon), summing to 14 min.", "Our DFT code, r²SCAN relaxation (36 atoms, 40 k-points, 5 steps): 26 s on 16 vCPUs (AMD EPYC).", "Our DFT code, r²SCAN single point with band energies (36 atoms, 54 k-points, bands at 72 k-points): 2.0 min on 16 vCPUs (Intel Xeon).", "Our DFT code, r²SCAN single point with density of states (36 atoms, 24 k-points, 192-point k-mesh for the density of states): 53 s on 16 vCPUs (Intel Xeon).", "Our DFT code, r²SCAN+SOC single point with density of states (36 atoms, 24 k-points, 192-point k-mesh for the density of states): 2.6 min on 16 vCPUs (Intel Xeon).", "Together these used 5.4 vCPU-hours."]}}